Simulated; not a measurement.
{"formula": "CeO2", "space_group": "Fm-3m", "property": "core-level binding energy in X-ray photoemission", "of": {"line": "O 1s"}, "method": {"name": "HSE06 without the valence electrons' spin–orbit coupling, with a core electron taken out of one atom in a supercell of 48 atoms, and the valence electrons relaxed (ΔSCF)", "program": "dft", "known_error": "In our tests without moments, this calculation in HSE06 missed 25 measured lines of B to Ti by 0.45 eV on average, mostly on the low side."}, "notes": ["The hole leaves the supercell charged. The DFT code adds 0.35 eV for its periodic images, with the electrons' permittivity of 6.9 that it gives in r²SCAN.", "Counted from the valence band's top, an energy tells as much of that top as of the atom's charge, and a spectrum that is counted from the Fermi level would lie higher.", "The energies are the calculation's own, with no measured line to set their scale. In the supercell, the DFT code's search for a lower state of the electrons was off. Satellites, vibrations and surfaces are left out.", "The remaining notes are on the crystal's structure and ground state.", "The gap in r²SCAN is typically 20 to 30% too narrow, by our tests."], "structure": {"cell": {"a": 5.438}, "sites": [["Ce", "4a", 0, 0, 0], ["O", "8c", 0.25, 0.25, 0.25]], "relaxed_in": "r²SCAN", "starting_structure": "a measured one from the Crystallography Open Database"}, "values": {"binding_energy_from_the_valence_band_top_eV": 525.69, "counted_from": "the valence band's top"}, "ground_state": {"method": "r²SCAN", "program": "dft", "energy_above_hull_meV_per_atom": 0, "magnetic_order": "none"}, "notes_on_the_results": {"notes": ["The same calculation in plain r²SCAN gives 526.97 eV. Part of that difference is the core's own, and alike in all of the element's crystals."]}, "run_times": {"this_property": ["HSE06 single point (3 atoms, 128 k-points): 6 s on 16 vCPUs (AMD EPYC).", "r²SCAN DFPT permittivity and Born charges with their ground state (3 atoms, 432 k-points, 576-point k-mesh for the field's response in a reduced basis): 31 s on 4 vCPUs (AMD EPYC).", "pydefect, image-charge correction: 2 s on 4 vCPUs (AMD EPYC).", "HSE06 ΔSCF core-level binding energy from a ground state and a spin-polarised core-hole run (48 atoms, 2×2×2 k-mesh): 5.8 min on 16 vCPUs (AMD EPYC).", "r²SCAN single point (3 atoms, 128 k-points): 2 s on 4 vCPUs (AMD EPYC).", "r²SCAN ΔSCF core-level binding energy from a ground state and a spin-polarised core-hole run (48 atoms, 2×2×2 k-mesh): 31 s on 16 vCPUs (AMD EPYC).", "Together these used 1.7 vCPU-hours."]}}